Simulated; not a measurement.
{"series": "SiH3CH3* → SiH2CH3* + H* on δ-Ni₂Si(100)", "what_changes": "the layer that covers the face", "about": "These values are gathered from the members' own records, and the series may have further members that aren't given here. A pair of members is compared in the methods that have both. The methods disagree on it if two put it in opposite orders, each by more than any stated margin, and it's otherwise too close to tell if one is within that margin. Signs are counted likewise. A percentage is null where the mean size is within the margin. Agreement between methods doesn't show that they're right.", "quantities": [{"quantity": "the top above the free molecule, in eV", "methods_and_checks": ["Plane-wave PAW DFT. rev-vdW-DF2 made the structures and vibrations, from starts that learned potentials proposed, and r²SCAN+rVV10, optB88-vdW and RPBE are single points on those structures. optB88-vdW is close kin to rev-vdW-DF2, so their agreement shows little. RPBE has no dispersion, so it binds large fragments too weakly, to the slab and to each other. A star marks what is adsorbed. Energies are electronic, with no zero-point energy unless they say so. PET-MAD ran with D3 dispersion. A covered cell keeps its whole layer, and no barrier to getting through that is counted. Against 15 barriers of small molecules on Ru, Rh, Ir and NiAl, derived from measurements (three are those of functionals that match molecular beams, one of them RPBE), the mean absolute error was 0.41 eV (46% of the mean size) in rev-vdW-DF2, 0.50 (55%) in r²SCAN+rVV10, 0.35 (39%) in optB88-vdW and 0.16 (18%) in RPBE. On average rev-vdW-DF2 put the 7 from the gas 0.56 eV (77%) too low, the 5 splittings on the surface 0.29 eV (31%) too low and the 3 recombinations 0.28 eV (22%) too high. In rev-vdW-DF2, 29 differences between them of over 0.2 eV (0.87 on average) were 58% off, and 86% had the right sign. So rev-vdW-DF2 missed our pass mark (0.2 eV and 25%, with differences under 50% off and 85% right in sign). RPBE met it. Trends between faces are barely tested. No measured case had a halogen, a precursor or a large ligand, or was on Mo or a silicide. That check is of clean faces. Among spectators only two values were checked, water's binding among O on Ru and CO's barrier to burning among O on Rh (with 0.44 of a layer, against the measured 0.5), and the mean absolute error was 0.18 eV (20% of the mean size) in rev-vdW-DF2, 0.33 (37%) in r²SCAN+rVV10, 0.18 (21%) in optB88-vdW and 0.27 (30%) in RPBE. These are too few for a pass."], "members": [{"member": "none", "rev-vdW-DF2": -1.61, "r²SCAN+rVV10": -1.88, "optB88-vdW": -1.45, "RPBE": -0.87}, {"member": "CH2CHCH2*, 3 in the cell, or 2.9 a nm²", "note": "Its own record lists doubts. ", "rev-vdW-DF2": -1.27, "r²SCAN+rVV10": -1.51, "optB88-vdW": -1.21, "RPBE": -0.25}, {"member": "PF3*, 3 in the cell, or 2.9 a nm²", "note": "Its own record lists doubts. ", "rev-vdW-DF2": -1.37, "r²SCAN+rVV10": -1.57, "optB88-vdW": -1.32, "RPBE": -0.38}, {"member": "CO*, 6 in the cell, or 5.7 a nm²", "note": "In DFT a rough band between a minimum of the reactants and one of the products showed no saddle above both, so the top is the highest minimum on it. Its own record lists doubts. ", "rev-vdW-DF2": -1.33, "r²SCAN+rVV10": -1.59, "optB88-vdW": -1.28, "RPBE": -0.39}, {"member": "Cl*, 6 in the cell, or 5.7 a nm²", "note": "The saddle's mode hardly changes the reacting Si–H distance, so it's mainly another motion, such as a turn, a slide or an approach to the slab. Its own record lists doubts.", "rev-vdW-DF2": -1.11, "r²SCAN+rVV10": -1.45, "optB88-vdW": -0.97, "RPBE": -0.02}, {"member": "CH3*, 8 in the cell, or 7.6 a nm²", "note": "Its own record lists doubts. ", "rev-vdW-DF2": 0.27, "r²SCAN+rVV10": 0.08, "optB88-vdW": 0.35, "RPBE": 1.71}, {"member": "Si*, 14 in the cell, or 13.4 a nm²", "note": "Its own record lists doubts.", "rev-vdW-DF2": 0.2, "r²SCAN+rVV10": -0.01, "optB88-vdW": 0.28, "RPBE": 0.87}], "agreement": {"margin": 0.05, "all methods but RPBE": {"on_each_member's_sign": {"agree": 6, "disagree": 0, "too_close_to_tell": 1}, "on_each_pair's_order": {"agree": 20, "disagree": 0, "too_close_to_tell": 1}}, "all methods": {"on_each_member's_sign": {"agree": 5, "disagree": 0, "too_close_to_tell": 2}, "on_each_pair's_order": {"agree": 20, "disagree": 0, "too_close_to_tell": 1}}, "r²SCAN+rVV10 against rev-vdW-DF2": {"on_each_member's_sign": {"agree": 6, "disagree": 0, "too_close_to_tell": 1}, "on_each_pair's_order": {"agree": 20, "disagree": 0, "too_close_to_tell": 1}, "mean_difference": -0.244, "mean_absolute_difference_as_percent_of_the_mean_size": 23.9, "mean_absolute_difference_in_changes_between_members_as_percent_of_their_mean_size": 7.1}, "optB88-vdW against rev-vdW-DF2": {"on_each_member's_sign": {"agree": 7, "disagree": 0}, "on_each_pair's_order": {"agree": 20, "disagree": 0, "too_close_to_tell": 1}, "mean_difference": 0.0886, "mean_absolute_difference_as_percent_of_the_mean_size": 8.7, "mean_absolute_difference_in_changes_between_members_as_percent_of_their_mean_size": 5.9}, "RPBE against rev-vdW-DF2": {"on_each_member's_sign": {"agree": 6, "disagree": 0, "too_close_to_tell": 1}, "on_each_pair's_order": {"agree": 20, "disagree": 0, "too_close_to_tell": 1}, "mean_difference": 0.984, "mean_absolute_difference_as_percent_of_the_mean_size": 96.2, "mean_absolute_difference_in_changes_between_members_as_percent_of_their_mean_size": 34.3}}}]}